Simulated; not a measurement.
{"formula": "CsErZnSe3", "space_group": "Cmcm", "property": "the gap in a hybrid whose exact exchange follows the crystal's screening at every distance", "method": {"name": "a range-separated dielectric-dependent hybrid, starting from the crystal as relaxed in r²SCAN+rVV10", "program": "dft", "run_in": "DD-RSH-CAM", "in_general": "DD-RSH-CAM (Chen et al., 2018, Phys. Rev. Materials 2, 073803) has full exact exchange at short range, and at long range a share 1/ε∞, by r²SCAN. Elements beyond Ni bring spin–orbit coupling, except beside some lanthanides. Zero-point motion is omitted. On 37 semiconductors without O or Cu, at measured cells, its mean error was 0.16 eV, and plain HSE06's 0.22. Many oxides' gaps are 0.5 to 1 eV too wide. The DFT code gives the permittivity, the screening and the levels. Our own scripts fit the range, and find the band edges, taking levels between the k-mesh's points from a like hybrid of shorter range.", "caveats": ["Our PAW files hold the 4f electrons of Er in the core, as those of a trivalent ion, so its 4f moments and levels are left out unless a method treats that shell by name."]}, "notes": ["The 4f electrons of Er are held in the core, so this is the gap between the other bands, and any 4f level inside it is missed. The hybrid's stated error wasn't measured on such crystals.", "The DFT code can't include spin–orbit coupling with that core."], "structure": {"cell": {"a": 4.092, "b": 15.799, "c": 10.8}, "sites": [["Cs", "4c", 0, 0.2587, 0.25], ["Er", "4a", 0, 0, 0], ["Zn", "4c", 0, 0.5407, 0.25], ["Se", "4c", 0, 0.946, 0.25], ["Se", "8f", 0, 0.3817, 0.5564]], "relaxed_in": "r²SCAN+rVV10", "starting_structure": "a measured one from the Crystallography Open Database"}, "values": {"band_gap_by_DD-RSH-CAM_in_eV": 3.64, "excess_of_the_least_direct_gap_over_the_band_gap_by_DD-RSH-CAM_in_eV": 0.1, "electronic_permittivity_by_r²SCAN": 5.06, "inverse_range_of_the_screening_in_Å⁻¹": 1.2}, "notes_on_the_results": {"notes": ["The DFT code calculated the crystal as relaxed in r²SCAN+rVV10, with no atom moved, and made its orbitals self-consistent in the dielectric-dependent hybrid DD-RSH-CAM. Here its share of exact exchange falls from 100% at short range to 19.8% at long range, and the rest is PBE's. The share is half way down when two electrons are 0.40 Å apart.", "The share at long range is the inverse of the electronic permittivity, which by perturbation theory in r²SCAN is 5.06, the mean of the principal values 4.18, 5.47 and 5.52.", "The inverse range, μ = 1.20 Å⁻¹, is fitted to the screening, as calculated at 1438 wavevectors in the random-phase approximation on r²SCAN's bands.", "Band gap in DD-RSH-CAM, without spin–orbit coupling: 3.64 eV, indirect, from Γ to the zone-boundary point k = (0, 1, 0). The least direct gap is 3.74 eV, at the zone-boundary point k = (0, 1, 0). Here k is in the reciprocal axes of the conventional cell."]}, "run_times": {"this_calculation": ["r²SCAN DFPT permittivity and Born charges with their ground state (12 atoms, 81 k-points, 768-point k-mesh for the field's response in a reduced basis): 7.6 min on 16 vCPUs (Intel Xeon).", "RPA@r²SCAN dielectric matrix at one q-point with its ground state (12 atoms, 3 k-points, 1,456 empty bands, 150 eV screening cutoff): 38 s on 16 vCPUs (AMD EPYC).", "DD-RSH-CAM single point (12 atoms, 48 k-points): 2.2 min on 16 vCPUs (AMD EPYC).", "DD-RSH-CAM's screened stand-in single point with band energies (12 atoms, 48 k-points, bands at 1 k-point): 3.1 min on 16 vCPUs (Intel Xeon).", "Together these used 3.6 vCPU-hours."]}}